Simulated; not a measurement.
{"fragment": "SiHCl3", "formula": "SiHCl3", "covered_by": "CH2CHCH2*, 6 in the cell, or 3.8 a nm²", "face": "MnP-type RhSi(011)", "about": "Part of a network of reactions for the thermal atomic layer deposition of RhSi on itself. The slab was cut from the crystal at rev-vdW-DF2's lattice (a = 5.570, b = 3.107, c = 6.393 Å), and is 7.0 Å thick, with its lowest 50% of atoms held and Si outermost. In rev-vdW-DF2 it had the lowest surface energy of 38 endings of 9 low-index faces that aren't polar, each in its smallest cell, at chemical potentials midway between those of the film's equilibria with its two neighbouring solids. In rev-vdW-DF2's tests of this slab with Cl, CO and an adatom, a finer k-mesh than the energies' moved an energy of adsorption by up to 0.02 eV (1.2%), and more held layers by 0.05 eV (3.8%), where the percentages are of those energies' mean size. The film is taken to be this form of the crystal, though it may grow in another, or be amorphous.", "method": "Plane-wave PAW DFT in our DFT code. rev-vdW-DF2 made the structures and vibrations, from starts that learned potentials proposed, and r²SCAN+rVV10, optB88-vdW and RPBE are single points on those structures. optB88-vdW is close kin to rev-vdW-DF2, so their agreement shows little. RPBE has no dispersion, so it binds large fragments too weakly, to the slab and to each other. A star marks what is adsorbed. Energies are electronic, with no zero-point energy unless they say so. PET-MAD ran with D3 dispersion. The slab is Rh48Si48, with its lowest 48 atoms held, in a cell of 1.58 nm² by 27.5 Å, with a dipole correction. Its k-mesh is 2×2 shifted for structures and 2×2 shifted for energies, which are extrapolated from a Gaussian smearing of 0.2 eV. Each energy had a search for lower electronic states. rev-vdW-DF2's also tested for a magnet, and the other methods have spin only where it found one. In a bond or a structure the slab's atoms are marked (s) and the layer's (l), and z is from the slab's highest atom under the layer alone. Atoms count as bonded within 1.22 times the sum of their covalent radii plus 0.1 Å, and hollows of different stacking aren't told apart. Wavenumbers are with the slab held still, so by the reduced mass the stretch of a bond to one of its atoms is too low, by up to about half where that atom is much the lighter. The layer is held still too, so the stretch of a heavy atom's bond to one of its light atoms can be several times too low. The layer's copies are spectators, and whatever the equation names is added to them. Every structure has that same count, which stay whole on the slab but are arranged anew, and its energy is taken against the layer alone, as its own search arranged it, which needn't be the lowest way. What is added can squeeze the spectators into the rest of a small cell, which can cost more than on a wide face at this coverage. Only a metal atom that is added, bare or in a complex, may bond to spectators, and not if one of its ligands is their like. Any other bond to one counts as another species, and so as another step. Whether such a layer would form, or last at a process's temperature, isn't tested here.", "the_layer_alone_in_rev-vdW-DF2": {"copies_by_their_bonds": {"C to 1 Rh (×2); C to 1 Si": 3, "C to 1 Si": 2, "C to 1 Rh; C to 1 Si (×2)": 1}}, "known_errors": ["Against 9 binding energies of H, O and small molecules on Ru, Rh and Ir, derived from measurements, the mean absolute error was 0.33 eV (29% of the mean size) in rev-vdW-DF2, 0.49 (43%) in r²SCAN+rVV10, 0.33 (29%) in optB88-vdW and 0.29 (25%) in RPBE. In rev-vdW-DF2, all of them were too strong. RPBE's error is mostly that of NH₃ and two alkanes, which it binds too weakly or not at all. In rev-vdW-DF2, 7 differences between them of over 0.2 eV (0.61 on average) were 25% off, and 100% had the right sign. So rev-vdW-DF2 missed our pass mark (0.2 eV and 25%, with differences under 50% off and 85% right in sign). Trends between faces are barely tested. No measured case had a halogen, a precursor or a large ligand, or was on Mo or a compound.", "That check is of clean faces. Among spectators only two values were checked, water's binding among O on Ru and CO's barrier to burning among O on Rh (with 0.44 of a layer, against the measured 0.5), and the mean absolute error was 0.18 eV (20% of the mean size) in rev-vdW-DF2, 0.33 (37%) in r²SCAN+rVV10, 0.18 (21%) in optB88-vdW and 0.27 (30%) in RPBE. These are too few for a pass.", "A lower arrangement may exist. A fragment that is no step's reactant has seldom had such a start.", "Of 161 random states and tops on covered faces, a search twice as long from another seed found one lower by over 0.1 eV for 29 (18%), by 1.12 eV at most, and only a higher one for 25. It found one for 1 of the 2 that had none.", "In 14 random cases with no spin in the narrower cells, VASP's r²SCAN+rVV10 gave the saddles' heights over their two ends within 0.008 eV of this program's on average (1.0% of their mean size), and 0.04 eV at worst."], "search": "The learned potential PET-MAD relaxed 56 starts, and then 32 changes to the lowest. The starts brought the free molecule down onto the layer or into a hole in it, or took its poses from the clean face, so a lower form may lie behind a barrier. Another learned potential relaxed the lowest again. DFT relaxed 4 of the proposed structures.", "reaction": "SiHCl3(g) → SiHCl3*", "its_energy_eV": {"covered": {"rev-vdW-DF2": -0.52, "r²SCAN+rVV10": -0.49, "optB88-vdW": -0.68, "RPBE": -0.02, "range": "0.66 eV, 154% of their mean size (0.19 eV without RPBE)", "signs": "too near zero to tell"}, "clean": {"rev-vdW-DF2": -0.49, "r²SCAN+rVV10": -0.55, "optB88-vdW": -0.58, "RPBE": 0.23}}, "rise_from_the_clean_face_eV": {"rev-vdW-DF2": -0.02, "r²SCAN+rVV10": 0.06, "optB88-vdW": -0.1, "RPBE": -0.25, "range": "0.31 eV, 288% of their mean size (0.16 eV without RPBE)", "signs": "differ"}, "in_rev-vdW-DF2": {"bonded": "it lies clear of the slab", "bonded_on_the_clean_face": "H to 1 Rh", "bonds_to_the_slab_Å": "none, and the nearest contact is 3.62 Å", "own_bonds_Å": {"Cl1–Si2": 2.04, "Si2–H3": 1.48, "Si2–Cl4": 2.05, "Si2–Cl5": 2.05}, "bader_charge_e": -0.01, "bader_charges_e": {"Cl1": -0.73, "Si2": 2.8, "H3": -0.62, "Cl4": -0.73, "Cl5": -0.73}, "work_function_eV": {"the_layer_alone": 4.11, "with_it": 4.31}, "wavenumbers_cm-1": "18 26 36 37 52 59 165 168 236 463 562 568 778 791 2201", "to_the_nearest_spectators_Å": ["Si2–H(l) 2.94", "Cl4–H(l) 2.97", "Si2–H(l) 3.09"], "structure_Å": "Cl1 0.00 0.00 5.24; Si2 -1.72 -0.09 4.14; H3 -1.41 0.05 2.70; Cl4 -2.97 1.44 4.71; Cl5 -2.65 -1.88 4.49; H(l) -3.43 -0.53 1.78; H(l) -3.92 3.01 2.38; H(l) 0.12 -1.69 2.23"}, "notes": ["SiHCl3* is bound differently on the clean face (H to 1 Rh), so the two faces' values are of unlike states."], "run_times": ["a search for a fragment's layers with the learned potential PET-MAD (208 atoms): 9,397 s on 16 vCPUs (AMD EPYC).", "anneals by molecular dynamics, and relaxations with a learned potential, and not DFT (144 atoms): 62 s on one shared H100.", "relaxations with a learned potential, and not DFT, 2 runs (144 to 149 atoms): 2 s each on one shared H100.", "rev-vdW-DF2 relaxation of a slab in our DFT code, 8 runs (144 to 149 atoms): 214 to 640 s each on 16 vCPUs (AMD EPYC, Intel Xeon).", "rev-vdW-DF2 single point on a slab in our DFT code, with a search for lower electronic states, 4 runs (144 to 149 atoms): 41 to 558 s each on 16 vCPUs (AMD EPYC).", "a search for a fragment's poses with the learned potential PET-MAD (101 atoms): 666 s on 16 vCPUs (AMD EPYC).", "a search for a fragment's poses among spectators with the learned potential PET-MAD (149 atoms): 685 s on 16 vCPUs (AMD EPYC).", "r²SCAN+rVV10 single point on a slab in our DFT code, with a search for lower electronic states, 2 runs (144 to 149 atoms): 181 to 281 s each on 16 vCPUs (AMD EPYC, Intel Xeon).", "optB88-vdW single point on a slab in our DFT code, with a search for lower electronic states, 2 runs (144 to 149 atoms): 132 to 166 s each on 16 vCPUs (Intel Xeon).", "RPBE single point on a slab in our DFT code, with a search for lower electronic states, 2 runs (144 to 149 atoms): 39 to 54 s each on 16 vCPUs (AMD EPYC, Intel Xeon).", "rev-vdW-DF2 force constants of an adsorbate by finite differences in our DFT code (149 atoms): 1,110 s on 16 vCPUs (Intel Xeon)."]}